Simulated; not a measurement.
{"formula": "HgCd2Te3", "space_group": "Cmc2_1", "property": "Bader charges", "method": {"name": "r²SCAN+rVV10, with Bader's analysis of the density", "program": "our DFT code", "known_error": "In our tests on over 100 crystals, our DFT code's and VASP's mean charges of an element differed by 0.01 e in the median, and by about 0.3 e at most, in perchlorates, where our DFT code's match a calculation with all the electrons."}, "notes": ["Sites are numbered by element in the order of the structure's list, and are given only where an element's atoms differ by 0.05 e or more.", "A Bader charge is not an oxidation state: in a salt it's usually smaller, and in an alloy it also counts how the atoms share the space.", "Our own script averages the atoms' charges, and gives any maximum of the density on a bond between two like atoms of a non-metal or metalloid to those atoms.", "The values leave out spin–orbit coupling.", "The remaining notes are on the crystal's structure and ground state.", "The ground state's two gaps alone don't show whether spin–orbit coupling has inverted the bands.", "Without spin–orbit coupling, a narrow gap in r²SCAN+rVV10 of a compound of Sb, Te, Hg or Tl can be too wide as well as too narrow.", "With spin–orbit coupling a gap in r²SCAN+rVV10 is usually too narrow, unless the bands are inverted, so it needn't be nearer the real one than the gap without."], "structure": {"cell": {"a": 13.802, "b": 7.971, "c": 7.563}, "sites": [["Hg", "4a", 0, 0.1668, 0], ["Cd", "8b", 0.1669, 0.3333, 0.4988], ["Te", "4a", 0, 0.167, 0.374], ["Te", "8b", 0.1669, 0.3338, 0.8723]], "relaxed_in": "r²SCAN+rVV10", "starting_structure": "a calculated one from the Open Quantum Materials Database"}, "values": {"mean_charges_e": {"Hg": 0.19, "Cd": 0.6, "Te": -0.47}, "charges_of_unlike_sites_e": {"Te1": -0.39, "Te2": -0.5}, "mean_basin_volumes_Å3": {"Hg": 29.6, "Cd": 24.5, "Te": 42.9}}, "ground_state": {"method": "r²SCAN+rVV10", "program": "our DFT code", "energy_above_hull_meV_per_atom": 8, "magnetic_order": "none"}, "run_times": {"this_property": ["Our DFT code, r²SCAN+rVV10 single point with Bader charges (12 atoms, 90 k-points): 65 s on 4 vCPUs (AMD EPYC)."]}}